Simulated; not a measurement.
{"formula": "Ni2PdP", "space_group": "Cmcm", "property": "relaxed structure and formation energy", "method": {"name": "r²SCAN", "program": "dft", "known_error": "On compounds other than oxides and halides in our tests, it missed measured formation enthalpies by 0.06 eV per atom and volumes by 1.6% on average. Its competing phases and elements may have used any of our builds. Put on one zero, their energies agreed within 0.13 meV per atom in nine of ten, but about one magnetic run in fifty ended in another state."}, "notes": ["A learned potential took the relaxation's first steps, and DFT finished it. No distortion of lower symmetry was looked for, except any that an order of spins or orbitals brings, so the crystal may be unstable against one.", "The hull is built from a list of measured and predicted phases of these elements, in the same method. Most of those were relaxed by a learned potential and then loosely by DFT, which in a few left the potential's cell as it was.", "In our tests the cohesive energies of 22 transition metals missed by 0.4 eV per atom on average, and a compound carries its elements' errors in proportion.", "The states at the Fermi level are averaged over about 0.1 eV.", "Our list of phases has no other structure of this formula, so none was compared.", "The relaxed crystal is itself among the listed phases, one from the Materials Project."], "structure": {"cell": {"a": 3.465, "b": 8.431, "c": 6.479}, "sites": [["Ni", "8f", 0, 0.1479, 0.0542], ["Pd", "4c", 0, 0.4466, 0.25], ["P", "4c", 0, 0.7299, 0.25]], "relaxed_in": "r²SCAN", "before_relaxation": {"source": "a calculated one from the Materials Project", "space_group": "Cmcm", "cell": {"a": 3.472, "b": 8.417, "c": 6.48}, "sites": [["Ni", "8f", 0, 0.1479, 0.0542], ["Pd", "4c", 0, 0.4464, 0.25], ["P", "4c", 0, 0.7299, 0.25]]}}, "values": {"formation_energy_eV_per_atom": -0.487, "energy_above_hull_meV_per_atom": 0, "cohesive_energy_eV_per_atom": 4.68, "band_gap_eV": 0.0, "states_at_fermi_level_per_eV_per_atom": 0.41, "unenhanced_sommerfeld_coefficient_mJ_per_K2_per_mol_of_atoms": 0.97, "density_g_per_cm3": 8.94, "volume_Å3_per_atom": 11.83, "magnetic_order": "none", "dimensions_of_bonding": 3, "is_polar": false, "nearest_neighbours_Å": {"Ni–P": 2.22, "Pd–P": 2.39}, "neighbours": {"Ni": "3 P (1 at 2.22 and 2 at 2.26 Å), 4 Ni (3 at 2.54 and 1 at 2.59 Å) and 5 Pd (4 at 2.74 and 1 at 2.82 Å)", "Pd": "3 P (1 at 2.39 and 2 at 2.52 Å) and 10 Ni (8 at 2.74 and 2 at 2.82 Å)", "P": "6 Ni (2 at 2.22 and 4 at 2.26 Å) and 3 Pd (1 at 2.39 and 2 at 2.52 Å)"}, "shortest_distances_of_other_pairs_Å": {"Pd–Pd": 3.36}, "lowest_mixture_of_other_formulas": [{"formula": "Ni3P", "space_group": "I-4", "share_of_atoms": 0.667, "formation_energy_eV_per_atom": -0.438, "structure_is_from": "the Materials Project"}, {"formula": "Pd3P", "space_group": "Pnma", "share_of_atoms": 0.333, "formation_energy_eV_per_atom": -0.509, "structure_is_from": "the Materials Project"}], "energy_above_that_mixture_meV_per_atom": -25}, "notes_on_the_results": {"notes": ["Through its 3 P, Ni shares edges with 3 Ni and 1 Pd, and corners with 9 Ni (Ni–P–Ni 100 to 144°) and 7 Pd. Through its 3 P, Pd shares edges with 2 Ni, and corners with 14 Ni and 6 Pd (Pd–P–Pd 87 to 137°).", "The formation energy is relative to ferromagnetic fcc Ni, fcc Pd (ferromagnetic in r²SCAN, unlike the real metal; the moments lower that metal by about 10 meV per Pd atom) and black P (measured enthalpies usually start from red P or else from white P, which lies higher).", "No lower state came from starting with parallel spins."]}, "run_times": {"relaxation_and_ground_state": ["r²SCAN single point, 5 runs (8 atoms): from 8 s (400 k-points, light settings) to 17 s (960 k-points) on 4 vCPUs (AMD EPYC), summing to 64 s.", "r²SCAN relaxation, 2 runs (8 atoms): 10 s (432 k-points, 6 steps) and 14 s (960 k-points, 4 steps) on 16 vCPUs (AMD EPYC).", "r²SCAN single point with band energies (8 atoms, 480 k-points, bands at 396 k-points): 10 s on 16 vCPUs (AMD EPYC).", "Together these used 13 vCPU-minutes."]}}